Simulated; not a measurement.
{"formula": "YFe4Ga", "space_group": "F-43m", "property": "electric field gradients and quadrupole couplings", "method": {"name": "r²SCAN", "program": "dft", "known_error": "In our tests on 74 crystals, none a known magnet or with a U, 83 quadrupole couplings lay typically 10% from the measured ones, but small ones can be far off, and in four salts with nearly degenerate d orbitals Fe's Mössbauer splittings were mostly 1.6 to 3 times too large."}, "notes": ["The gradients are for atoms at rest. Vzz is the tensor's principal value of largest size.", "The gradients are those of the magnetic state, whose order, uneven filling of the orbitals or slight distortion can give a site a gradient or an asymmetry that the structure's symmetry forbids. Where it makes a site's atoms differ, the largest is given.", "The remaining notes are on the crystal's structure and ground state.", "r²SCAN puts the magnetic metals Cr, Fe and Co too low in energy beside many of their compounds, so one that has been made can seem unstable, most of all where that element is among its competing phases.", "r²SCAN can give a metal moments that are too large, or that the real one lacks, and can choose the wrong order."], "structure": {"cell": {"a": 7.122}, "sites": [["Y", "4a", 0, 0, 0], ["Fe", "16e", 0.6247, 0.6247, 0.6247], ["Ga", "4c", 0.25, 0.25, 0.25]], "relaxed_in": "r²SCAN", "starting_structure": "a calculated one from the Alexandria database"}, "values": {"sites": {"Y": {"Vzz_1e21_V_per_m2": 0.0}, "Fe": {"Vzz_1e21_V_per_m2": -8.51, "asymmetry": 0.0, "Vzz_axis": "along ⟨111⟩"}, "Ga": {"Vzz_1e21_V_per_m2": 0.0}}}, "ground_state": {"method": "r²SCAN", "program": "dft", "energy_above_hull_meV_per_atom": 252, "magnetic_order": "ferromagnetic"}, "notes_on_the_results": {"notes": ["Among the atoms of Fe, Vzz lies along 4 different directions.", "By Löwdin's projections, Fe's d orbitals hold 6.73 electrons, and dxy + dx²−y² − (dxz + dyz)/2 − dz² is −0.08, with z along the axis of Vzz. These counts move charge from anions to cations, so they compare only between sites with like neighbours, and to about 0.03 electron. A positive imbalance makes Vzz more positive, but uneven p orbitals, which aren't counted, often outweigh it."]}, "run_times": {"this_property": ["r²SCAN single point with electric field gradients, 2 runs (6 atoms, spin-polarised): 77 s (13×13×13 k-mesh) and 3.1 min (16×16×16 k-mesh) on 4 vCPUs (Intel Xeon).", "r²SCAN single point (6 atoms, 1,024 k-points, spin-polarised): 44 s on 4 vCPUs (Intel Xeon).", "Together these used 20 vCPU-minutes."]}}